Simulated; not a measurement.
{"formula": "MgHg3Te4", "space_group": "P-43m", "property": "surface energy and band edges", "of": {"face": "(1 0 0)", "termination": "half a plane of Hg, with 2 Te at 1.64 Å beneath it as cut"}, "method": {"name": "r²SCAN+rVV10 on a slab, with HSE06 for the band edges that are marked so", "program": "dft", "known_error": "In our tests on ten faces, ionisation energies were on average 0.4 eV off in HSE06 and 0.8 in r²SCAN, and up to 1.1 and 1.7 too low (MgO), and seven faces' affinities 0.3 and 0.4 eV off on average, and up to 0.9 and 1.2; the surface energy is untested."}, "notes": ["The cut leaves half of one plane on each side, and a face that ends in a whole plane can have very different values.", "The cut breaks 9.5 Hg–Te (2.83 Å) bonds per nm², for the two new faces together.", "The slab is bare and stoichiometric. A learned potential (PET-OMat) chose its cut and starting positions, from which r²SCAN+rVV10 relaxed it, with its middle held. A reconstruction may have been missed.", "The remaining notes are on the crystal's structure and ground state.", "The ground state's two gaps alone don't show whether spin–orbit coupling has inverted the bands.", "With spin–orbit coupling a gap in r²SCAN+rVV10 is usually too narrow, unless the bands are inverted, so it needn't be nearer the real one than the gap without."], "caution": "Some of these results are doubtful; see the notes after them.", "values": {"surface_energy_J_per_m2": 0.24, "ionisation_energy_eV": 5.21, "electron_affinity_eV": 4.83, "ionisation_energy_hse06_eV": 5.4, "electron_affinity_hse06_eV": 4.64, "gap_at_face_eV": 0.37, "tensile_surface_stress_averaged_over_directions_N_per_m": 0.3, "outer_atoms_move_out_from_slab_middle_A": {"Hg": -1.44}}, "structure": {"cell": {"a": 6.504}, "sites": [["Mg", "1a", 0, 0, 0], ["Hg", "3c", 0, 0.5, 0.5], ["Te", "4e", 0.2473, 0.2473, 0.2473]], "relaxed_in": "r²SCAN+rVV10", "starting_structure": "a calculated one, made by putting other elements into a structure from the Materials Project or the Crystallography Open Database and relaxing it with the learned potential PET-OMat", "slab": {"atoms": 24, "thickness_A": 19.5, "surface_cell": {"a": 6.5, "b": 6.5, "gamma": 90.0}}}, "ground_state": {"method": "r²SCAN+rVV10", "program": "dft", "energy_above_hull_meV_per_atom": 13, "magnetic_order": "none"}, "notes_on_the_results": {"notes": ["Relaxing moves Hg atoms by up to 1.4 Å, so the values are of a face that has rearranged, and may no longer end as it was cut.", "The values leave out spin–orbit coupling, which takes the crystal's gap from 0.37 to 0.13 eV, and can move both band edges. If it inverts the bands, the real face may have states that cross the gap.", "The remaining notes are on the crystal's structure and ground state.", "In r²SCAN+rVV10, a gap as narrow as this crystal's is often half the real one, or less."]}, "run_times": {"this_property": ["The learned potential PET-OMat, first guess at the structure, which DFT may not use (8 atoms): 13 s on 4 vCPUs (Intel Xeon).", "The learned potential PET-OMat, screening and relaxations of candidate slabs, 3 runs (at most 128 atoms): from 45 s (1 face) to 3.5 min (9 faces) on 16 vCPUs, summing to 5.4 min.", "r²SCAN+rVV10 relaxation in a fixed cell, 8 runs (cell with vacuum): from 19 s (16 atoms, 16 k-points, 6 steps) to 2.8 min (40 atoms, 12 k-points, 7 steps) on 16 vCPUs, summing to 13 min.", "r²SCAN+rVV10 single point, 6 runs: from 15 s (8 atoms, 150 k-points) to 58 s (24 atoms, 6 k-points, cell with vacuum) on 4 vCPUs, summing to 3.5 min.", "r²SCAN+rVV10 single point, 11 runs (cell with vacuum): from 17 s (24 atoms, 25 k-points) to 84 s (48 atoms, 10 k-points) on 16 vCPUs (AMD EPYC), summing to 9.8 min.", "r²SCAN+rVV10 single point with band energies, 4 runs (cell with vacuum): from 76 s (24 atoms, 25 k-points, bands at 11 k-points) to 3.3 min (48 atoms, 10 k-points, bands at 17 k-points) on 16 vCPUs, summing to 9.2 min.", "r²SCAN+rVV10 single point with band energies, 2 runs (8 atoms, bands at 1 k-point): 11 s (54 k-points) and 11 s (5×5×5 k-mesh) on 4 vCPUs (AMD EPYC).", "HSE06 single point with band energies (8 atoms, 54 k-points, bands at 1 k-point): 37 s on 16 vCPUs (AMD EPYC).", "HSE06 single point, 3 runs (cell with vacuum): from 4.7 min (16 atoms, 9 k-points) to 60 min (32 atoms, 6 k-points) on 16 vCPUs (AMD EPYC), summing to 73 min.", "Together these used 30 vCPU-hours.", "These runs were for 4 cuts of its faces together."]}}